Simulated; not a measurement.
{"formula": "Ba3Sr2Bi3", "space_group": "P6_3/mcm", "property": "Bader charges", "method": {"name": "r²SCAN+rVV10, with Bader's analysis of the density", "program": "our DFT code", "known_error": "In our tests on over 100 crystals, our DFT code's and VASP's mean charges of an element differed by 0.01 e in the median, and by about 0.3 e at most, in perchlorates, where our DFT code's match a calculation with all the electrons."}, "notes": ["A Bader charge is not an oxidation state: in a salt it's usually smaller, and in an alloy it also counts how the atoms share the space.", "Our own script averages the atoms' charges, and gives any maximum of the density on a bond between two like atoms of a non-metal or metalloid to those atoms.", "The values leave out spin–orbit coupling.", "The remaining notes are on the crystal's structure and ground state.", "Without spin–orbit coupling, the gap in r²SCAN+rVV10 of a compound of Pb, Bi or Po can be far wider than the real one, as it is in PbTe and Bi₂Te₃.", "r²SCAN+rVV10 can choose the wrong magnetic order, or give one to a crystal that really has none."], "caution": "The crystal's structure or ground state is in some doubt; see the notes after the results.", "values": {"mean_charges_e": {"Ba": 1.11, "Sr": 1.34, "Bi": -1.91}, "mean_basin_volumes_Å3": {"Ba": 34.5, "Sr": 23.1, "Bi": 57.6}, "electrons_outside_the_atoms_per_formula_unit": 0.29}, "structure": {"cell": {"a": 10.012, "c": 7.621}, "sites": [["Ba", "6g", 0.2534, 0, 0.25], ["Sr", "4d", "1/3", "2/3", 0], ["Bi", "6g", 0.6061, 0, 0.25]], "relaxed_in": "r²SCAN+rVV10", "starting_structure": "a calculated one from the Alexandria database"}, "ground_state": {"method": "r²SCAN+rVV10", "program": "our DFT code", "energy_above_hull_meV_per_atom": 8, "magnetic_order": "ferromagnetic", "kind_of_order_is_decided_in_this_method": false}, "notes_on_the_results": {"notes": ["The density has maxima away from the nuclei, whose 0.29 electrons per formula unit belong to no atom.", "The basins leave out 2% of the cell, where the density is under 0.001 electrons per bohr³ or belongs to no atom.", "The remaining notes are on the crystal's structure and ground state.", "The magnetic order is undecided, since a rougher run with opposed spins, which are slight within the atomic spheres, ended near or below parallel spins and wasn't followed up. DFT often gives a metal weak moments that the real one lacks, so this one's may not be real."]}, "run_times": {"this_property": ["Our DFT code, r²SCAN+rVV10 single point with Bader charges (16 atoms, 175 k-points, spin-polarised): 55 s on 16 vCPUs (AMD EPYC)."]}}